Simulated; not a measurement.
{"formula": "Co2O(PO4)", "space_group": "I4_1/amd", "property": "pair of antisites", "of": {"defect": "O and P on each other's sites", "charge": 0}, "method": {"name": "r²SCAN+U (U = 2.3 eV on Co) supercell, relaxed in a fixed cell", "program": "dft", "known_error": "It wasn't checked against measurement; in our tests larger cells changed it by up to 0.52 eV, and may change it by more where the two atoms aren't neighbours or leave their sites."}, "notes": ["An element's sites are numbered in the order in which the structure lists them.", "The remaining notes are on the crystal's structure and ground state.", "A real form can lie above another if it is made at high pressure or temperature. DFT can also misrank two forms, as r²SCAN puts rutile above anatase, and hcp Co above bcc.", "r²SCAN+U can choose the wrong magnetic order, or give one to a crystal that really has none."], "caution": "Some of these results are doubtful; see the notes after them.", "values": {"energy_to_exchange_two_nearby_atoms_eV": null}, "structure": {"origin_choice": 2, "cell": {"a": 5.371, "c": 12.039}, "sites": [["Co", "8c", 0, 0, 0], ["P", "4b", 0, 0.25, 0.375], ["O", "4a", 0, 0.75, 0.125], ["O", "16h", 0, 0.0098, 0.3059]], "relaxed_in": "r²SCAN+U (U = 2.3 eV on Co)", "starting_structure": "a calculated one from the Materials Project"}, "ground_state": {"method": "r²SCAN+U", "program": "dft", "energy_above_hull_meV_per_atom": 43, "magnetic_order": "antiferromagnetic"}, "notes_on_the_results": {"notes": ["Those differ slightly, which adds to the error of any difference between the runs, and can by itself fail a check.", "Its energy isn't settled. The crystal itself has a lower form, into which the defect lets it relax. With both atoms back on their own sites, the supercell of 80 atoms relaxes to 13 meV per atom under the crystal, or 1.02 eV in all. There O has moved furthest, by 0.21 Å, and to within 0.1 Å the space group is P-1. A pair that lies 3.39 eV above the cheapest fails a check. The crystal itself has a lower form, into which the defect lets it relax. With both atoms back on their own sites, the supercell of 80 atoms relaxes to 17 meV per atom under the crystal, or 1.33 eV in all. There O has moved furthest, by 0.21 Å, and to within 0.1 Å the space group is C2/c. In a supercell of 80 atoms that repeats every 10.4 Å, the calculation gave 8.72 eV for the exchange of O2–P (3.69 Å). The swap is set against the supercell relaxed without it, which lies 1.02 eV under the undistorted crystal. The cell's net moment changed by 0.75 μB. A lone swap's energy in this crystal may be very different, so nothing here counts as a value. A learned potential (PET-OMat) gave DFT its first guess. O2–P (1.54 Å) doesn't count, since on relaxing one of the two atoms goes back to its own site. But the exchange of O2–P (1.54 Å) then leaves another defect, with an atom of O 1.0 Å from the nearest O site. That takes only about 5.1 eV, on the relaxation's k-points and with no further check, so the crystal may disorder more easily than its swap suggests.", "The remaining notes are on the crystal's structure and ground state.", "Another structure of this formula, one from the Materials Project in space group C2/c, lies 23 meV per atom below the crystal.", "The crystal comes out as a metal with its U, which suits insulators: a U favours moments, and an order of charges or orbitals that would open a gap can be missed."]}, "run_times": {"this_property": ["The learned potential PET-OMat, relaxations of a supercell with an antisite pair, 2 runs (80 atoms, 3 defect positions): 4.0 to 4.2 min each on 16 vCPUs (AMD EPYC).", "r²SCAN+U relaxation in a fixed cell, 4 runs (80 atoms, 3×3×3 k-mesh, spin-polarised): from 18 min (14 steps) to 52 min (53 steps) on 16 vCPUs, summing to 2.0 h.", "r²SCAN+U single point, 5 runs (spin-polarised): from 2.6 min (16 atoms, 960 k-points) to 54 min (80 atoms, 192 k-points) on 16 vCPUs (AMD EPYC), summing to 2.6 h.", "r²SCAN+U single point (16 atoms, 135 k-points, spin-polarised): 28 s on 4 vCPUs (AMD EPYC).", "r²SCAN+U relaxation in a fixed cell, with its SCF unconverged (80 atoms, 3×3×3 k-mesh, spin-polarised): 32 min on 16 vCPUs (AMD EPYC).", "r²SCAN+U relaxation in a fixed cell (80 atoms, 3×3×3 k-mesh, spin-polarised, 7 steps): 4.7 h on 32 vCPUs (AMD EPYC).", "Together these used 235 vCPU-hours.", "Its runs, timed or not, include those on the perfect crystal."]}}